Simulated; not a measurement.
{"material": "amorphous As₃₅Ge₁₅Se₅₀", "nominal_atomic_percent": {"As": 35.0, "Ge": 15.0, "Se": 50.0}, "how_its_cells_were_made": "A learned potential (a NEP) cooled 6 melts of about 100 atoms (starting temperature 1200 K) at 0.7 K/ps, under 0.3 GPa, and another, PET-MAD, annealed them. VASP, in r²SCAN+rVV10 without spin, then relaxed each glass's atoms and volume at 0 K. The melts were cooled under a load, which was chosen to bring six trial glasses near their measured densities. So fast a quench leaves more disorder than a real glass has, and the composition may really crystallise or unmix.", "cells": 6, "density": {"method": "The volume that VASP's r²SCAN+rVV10 gave after the learned potential's quench.", "known_error": "It was about 4% under the measured density in 32 chalcogenide glasses and films.", "g_per_cm3": 4.42}, "thermal_conductivity": {"method": "Calculated by the harmonic theory of Allen and Feldman, in r²SCAN+rVV10 without spin, by our plane-wave PAW DFT code. That relaxed each cell's atoms again at its volume, to 0.003 eV/Å, and found its force constants by perturbation theory, at 300 eV and Γ. They were interpolated to 4×4×4 wavevectors, with the long-ranged forces of the Born charges. Those forces are left out in cell 2, where the filled and empty levels at that k-point, which may be a defect's, lie within 0.5 eV, and the levels there are smeared by 0.05 eV. A mode's diffusivity sums its couplings to the others by the heat flux, and we gave that sum's delta function a Gaussian's standard deviation of 0.4 to 0.43 meV, which is four spacings of the lower half of the modes. The modes have Bose–Einstein statistics, and the structure is frozen at every temperature. Anharmonicity, the long free paths of sound waves, any electrons' heat and a film's interfaces are left out.", "known_error": "It usually reads low, and it failed its check on changes. For about 35 chalcogenide glasses and films at room temperature, it gave a median of about 0.75 of the measured value, and 0.6 to 1.15 for eight in ten. Most bulk selenides read about 0.7, as did Ge₂Sb₂Te₅, the best-measured film, while one laboratory's films and two Te-rich glasses mostly read high. It followed the changes among bulk Ge–Ga–Se glasses, but among like tellurides it did worse than assuming none. Other temperatures are unchecked, and many such glasses soften or crystallise below 600 K.", "numerical_tests": "In tests on about ten chalcogenide cells, another k-point moved the value at 300 K by up to 4%, and the recommended 500 eV by about 1% at most. Leaving out the Born charges' forces lowered it by 2 to 6%. VASP's force constants, with our own sum, gave 7% more in one cell. Twice the atoms moved GeSe₂'s by −1 ± 3%.", "at_300_k_w_per_m_k": 0.153, "its_standard_error_over_the_cells": 0.005, "by_cell_at_300_k_w_per_m_k": {"1": 0.155, "2": 0.163, "3": 0.154, "4": 0.151, "5": 0.163, "6": 0.132}, "thermal_diffusivity_at_300_k_mm2_per_s": 0.112, "by_temperature_w_per_m_k": {"100 K": 0.137, "150 K": 0.146, "200 K": 0.15, "250 K": 0.152, "300 K": 0.153, "400 K": 0.154, "500 K": 0.155, "600 K": 0.155}}, "minimum_thermal_conductivity": {"method": "Cahill and Pohl's formula, for comparison, with the speeds of sound from Voigt's averages of VASP's r²SCAN+rVV10 elastic constants. For those a learned potential proposed how the ions follow a strain.", "known_error": "It reads high. For about 35 chalcogenides, the value at 300 K was a median 1.3 times the measured one, and 1.1 to 2.1 for eight in ten. Such cells' Young's moduli average about 14% under the measured ones, so the speeds are probably a little low.", "longitudinal_and_transverse_speeds_km_per_s": [2.38, 1.3], "at_300_k_w_per_m_k": 0.29, "at_high_temperature_w_per_m_k": 0.29}, "thermodynamics": {"method": "Our harmonic sums over the same r²SCAN+rVV10 modes of our DFT code, at constant volume.", "known_error": "They weren't checked against measurements. They leave out anharmonicity, expansion, the glass transition and the configurational entropy.", "heat_capacity_j_per_g_k": {"100 K": 0.219, "150 K": 0.265, "200 K": 0.288, "250 K": 0.301, "300 K": 0.308, "400 K": 0.315, "500 K": 0.319, "600 K": 0.321}, "vibrational_entropy_at_300_k_j_per_k_and_mole_of_atoms": 39.8, "zero_point_energy_mev_per_atom": 28.0}, "vibrations": {"method": "Our sums over the same harmonic r²SCAN+rVV10 modes and Allen–Feldman diffusivities of our DFT code, with the cells pooled. A participation ratio is 1 where all atoms share a mode's energy equally.", "known_error": "They weren't checked against measurements. In four cells of various glasses, VASP's wavenumbers agreed within about 5 cm⁻¹ (root mean square). So small a cell describes the lowest band poorly, and overstates a localised mode's participation ratio.", "columns": ["per cent of the modes", "their mean diffusivity in mm²/s", "per cent of the conductivity at 300 K", "their mean participation ratio at Γ", "per cent of the infrared intensity at Γ, by the Born charges of cells 1, 3, 4, 5 and 6"], "by_wavenumber_per_cm": {"0 to 20": [2.1, 0.495, 9.9, 0.35, 0.1], "20 to 40": [7.6, 0.309, 22.1, 0.49, 0.7], "40 to 60": [9.7, 0.219, 19.9, 0.44, 1.1], "60 to 80": [10.1, 0.169, 16.0, 0.44, 1.8], "80 to 100": [10.1, 0.128, 12.0, 0.45, 3.0], "100 to 120": [8.5, 0.1, 7.8, 0.42, 2.5], "120 to 140": [5.7, 0.061, 3.2, 0.31, 1.9], "140 to 160": [2.3, 0.024, 0.5, 0.16, 1.4], "160 to 180": [1.6, 0.01, 0.1, 0.06, 2.8], "180 to 200": [4.0, 0.013, 0.5, 0.1, 4.6], "200 to 220": [5.6, 0.019, 0.9, 0.11, 13.5], "220 to 240": [8.8, 0.025, 1.9, 0.16, 22.1], "240 to 260": [9.5, 0.031, 2.4, 0.2, 17.3], "260 to 280": [6.9, 0.028, 1.6, 0.17, 11.4], "280 to 300": [6.0, 0.023, 1.1, 0.12, 11.8], "300 to 320": [1.6, 0.014, 0.2, 0.07, 3.9]}}, "dielectric_response": {"method": "Perturbation theory in r²SCAN+rVV10 by our DFT code, on one shifted k-point, with the ions' part from the harmonic modes at Γ. One soft mode can dominate that part in a cell, so these are medians over cells 1, 3, 4, 5 and 6.", "known_error": "These weren't checked against measurements, and defect levels in a quenched cell's gap can inflate them. In 99 chalcogenide cells the electronic constant was a median 6% above that of a method in VASP, and the static one 9%. In cells 1, 3 and 4, the program warned that the k-points may be too few for this response.", "electronic_dielectric_constant": 8.3, "static_dielectric_constant": 11.3, "mean_born_charges_e": {"As": 0.83, "Ge": 2.35, "Se": -1.3}}, "run_times": ["r²SCAN+rVV10 relaxation, perturbation theory with a field and Allen–Feldman sums in our DFT code, 5 runs (98 to 102 atoms): 806 to 1,261 s each on 16 vCPUs (AMD EPYC).", "r²SCAN+rVV10 relaxation, perturbation theory and Allen–Feldman sums in our DFT code (102 atoms): 1,132 s on 16 vCPUs (AMD EPYC)."]}